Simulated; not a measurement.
{"formula": "WOBr4", "space_group": "I4", "property": "spin–orbit splittings at the band edges", "method": {"name": "r²SCAN with spin–orbit coupling", "program": "dft", "known_error": "In our tests on 11 semiconductors with no atom heavier than tellurium, r²SCAN's split-off energies were typically 5% under the measured ones (in Carrier and Wei, arXiv:cond-mat/0403409), while its gaps are usually too narrow, and its spin splittings have had only one test against measurement (Sakano et al., arXiv:1205.3005)."}, "notes": ["The bands, and so the gap, were made self-consistent with spin–orbit coupling, with no atom moved.", "Coordinates of k are in the reciprocal axes of the conventional cell.", "The remaining notes are on the crystal's structure and ground state.", "The gap of a halide in r²SCAN+rVV10 is typically 25 to 35% too narrow, by our tests.", "With spin–orbit coupling a gap in r²SCAN+rVV10 is usually too narrow, so it needn't be nearer the real one than the gap without."], "caution": "Some of these results are doubtful; see the notes after them.", "structure": {"cell": {"a": 9.03, "c": 3.85}, "sites": [["W", "2a", 0, 0, 0], ["O", "2a", 0, 0, 0.4557], ["Br", "8c", 0.0715, 0.7388, 0.9377]], "relaxed_in": "r²SCAN+rVV10", "starting_structure": "a calculated one from the Materials Project"}, "values": {"r²SCAN_gap_without_the_coupling_eV": 1.28, "r²SCAN_gap_with_the_coupling_eV": 1.07, "valence_top_at": "near k = (0, 0, 0.02)", "conduction_bottom_at": "near k = (0.04, 0, 0)", "valence_spin_splitting_meV": 7, "valence_spin_splitting_coefficient_α_eV_Å": 0.11, "conduction_spin_splitting_meV": 15, "conduction_spin_splitting_coefficient_α_eV_Å": 0.26}, "ground_state": {"method": "r²SCAN+rVV10", "program": "dft", "energy_above_hull_meV_per_atom": 0, "magnetic_order": "none"}, "notes_on_the_results": {"notes": ["Without the coupling, the valence edge at Γ has three levels within 191 meV. With it, the second pair of levels there lies 132 meV lower than the first, and the third 520 meV lower. The closest fit to one threefold level has a split-off energy of 423 meV. That doesn't count as a value, since without the coupling another level lies only 167 meV beyond them, and may be among those pairs.", "Without the coupling, the conduction edge isn't a threefold level that lies clear of the other bands, so it gets no split-off energy.", "Spins at the valence edge: the band's two branches lie 7.3 meV apart. The edge lies 0.034 Å⁻¹ from Γ, where time reversal makes them meet, and 1.9 meV higher than the band there. Near Γ they part by 2αk, with a linear coefficient α of 0.11 eV Å along [0 0 1] and 0.07 across it. The spins keep mostly to one axis, along [0 0 1]. Their component along it makes up 100% of their squared length, with each direction of k weighted by its splitting squared. But the spin–orbit field that splits the branches keeps less to one axis than the spins do, since they follow it more fully along some axes than along others. The field's share, which is the largest α² over the sum of α² along α's three principal axes, is 56%, and counts as the overall share. Rashba's pattern makes up 0% of the spins' squared length, with the same weights.", "Spins at the conduction edge: the band's two branches lie 15 meV apart. The edge lies 0.029 Å⁻¹ from Γ, where time reversal makes them meet, and 3.2 meV lower than the band there. Near Γ they part by 2αk, with a linear coefficient α of 0.26 eV Å across [0 0 1] and next to nothing along it. The spins mix Rashba's pattern with a radial one. Their component along any one axis makes up at most 50% of their squared length, with each direction of k weighted by its splitting squared. Rashba's pattern makes up 46% of the spins' squared length, with the same weights."]}, "run_times": {"this_property": ["r²SCAN single point, 2 runs (6 atoms): 5 s (81 k-points) and 14 s (320 k-points) on 4 vCPUs (AMD EPYC).", "r²SCAN single point with band energies, 2 runs (6 atoms, 81 k-points): 7 s (bands at 18 k-points) and 14 s (bands at 79 k-points) on 4 vCPUs (AMD EPYC).", "r²SCAN+SOC single point with band energies (6 atoms, 81 k-points, with a search for the band edges over many further k-points): 15 s on 16 vCPUs (AMD EPYC).", "Together these used 6.7 vCPU-minutes."]}}